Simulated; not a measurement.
{"formula": "Ag2MgSnS4", "space_group": "I-4", "property": "Pockels effect", "method": {"name": "r²SCAN perturbation theory for χ⁽²⁾, the Raman tensors, the Born charges and the vibrations at Γ, in a clamped cell at 0 K and at low optical frequency", "program": "The DFT code, with our own scripts for combining those by Veithen, Gonze and Ghosez's formula", "known_error": "In our tests on three crystals whose gaps in r²SCAN are under 1.5 eV, CdSe's r was 0.9 times the measured one, GaAs's 1.4 times, and CuCl's had the wrong sign."}, "notes": ["r is in Voigt's notation, with x, y and z along a, b and c. Symmetry gives the entries that aren't listed, and all change sign in the inverted crystal.", "Each largest value is over all polarisations of the light and directions of the field. The field's sense, which isn't given, is the one that makes r positive, and its parts' signs follow that.", "A field E changes the refractive index n by −n³rE/2.", "The values leave out spin–orbit coupling.", "The remaining notes are on the crystal's structure and ground state.", "r²SCAN puts Cu's and Ag's filled d levels too high, so such a compound's gap is typically 0.6 to 1.1 eV too narrow, and can close."], "values": {"largest_r_pm_per_V": 3.71, "largest_n3r_pm_per_V": 52.8, "largest_n3r_over_the_permittivity_along_the_field_pm_per_V": 6.28, "of_the_largest_r": {"light_polarised": "at θ = 55° from z and φ = −43° from x", "field": "at θ = 54° from z and φ = −42° from x", "electrons_part_pm_per_V": 1.65, "ions_part_pm_per_V": 2.06, "clamped_permittivity_along_the_field": 8.41, "vibrations_that_give_most": [{"frequency_cm-1": 210, "part_pm_per_V": 0.68, "kinetic_energy": "86% on S and 12% on Ag"}, {"frequency_cm-1": 184, "part_pm_per_V": 0.49, "kinetic_energy": "53% on S, 24% on Sn and 14% on Mg"}, {"frequency_cm-1": 153, "part_pm_per_V": 0.46, "kinetic_energy": "40% on S, 26% on Mg, 18% on Ag and 17% on Sn"}]}, "r_pm_per_V": {"r63": -3.23, "r41": -3.19, "r51": 0.24, "r13": 0.18}, "electrons_parts_pm_per_V": {"r63": -1.39, "r41": -1.43, "r51": 0.21, "r13": 0.2}, "ions_parts_pm_per_V": {"r63": -1.84, "r41": -1.76, "r51": 0.03, "r13": -0.02}, "refractive_indices_for_light_polarised": {"across c": 2.435, "along c": 2.401}}, "structure": {"cell": {"a": 5.84, "c": 11.212}, "sites": [["Ag", "2a", 0, 0, 0], ["Ag", "2c", 0, 0.5, 0.25], ["Mg", "2b", 0, 0, 0.5], ["Sn", "2d", 0, 0.5, 0.75], ["S", "8g", 0.2305, 0.254, 0.6254]], "relaxed_in": "r²SCAN", "starting_structure": "a calculated one from the Alexandria database"}, "ground_state": {"method": "r²SCAN", "program": "dft", "energy_above_hull_meV_per_atom": 5, "magnetic_order": "none"}, "notes_on_the_results": {"notes": ["The electrons' response keeps r²SCAN's own gap, which is about 1.3 eV on its k-mesh, though a mesh can miss the band edges. The cell is clamped, as above its acoustic resonances, so the part that a piezoelectric strain adds is left out.", "The product n³r is largest for about the same light and field as r.", "The ratio of n³r to the clamped permittivity along the field is largest for about the same light and field as r."]}, "run_times": {"this_property": ["r²SCAN DFPT Raman tensors and χ⁽²⁾ with their ground state, 2 runs (8 atoms): 7.9 min (6×6×6 k-mesh, 8×8×8 k-mesh for the field's response in a reduced basis) and 13 min (4×4×4 k-mesh, 6×6×6 k-mesh for the field's response in a reduced basis) on 16 vCPUs.", "r²SCAN DFPT Γ-point phonons, permittivity and Born charges with their ground state (8 atoms, 128 k-points, 128-point k-mesh for the field's response in a reduced basis): 7.4 min on 16 vCPUs (Intel Xeon).", "Together these used 7.5 vCPU-hours."]}}